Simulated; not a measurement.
{"formula": "LaTiVO6", "space_group": "P3", "property": "band gap", "method": {"name": "HSE06, without phonons or spin–orbit coupling, but for the values that name the coupling", "program": "dft"}, "values": {"band_gap_eV": 4.13, "gap_type": "indirect, but nearly direct", "valence_top_at": "Γ", "conduction_bottom_at": "L", "least_direct_gap_eV": 4.16, "least_direct_gap_at": "L", "band_gap_with_spin_orbit_eV": 4.11}, "structure": {"cell": {"a": 5.074, "c": 5.185}, "sites": [["La", "1a", 0, 0, 0], ["Ti", "1b", "1/3", "2/3", 0.4402], ["V", "1c", "2/3", "1/3", 0.5307], ["O", "3d", 0.3833, 0.0112, 0.6907], ["O", "3d", 0.3832, 0.3724, 0.2756]], "relaxed_in": "r²SCAN", "starting_structure": "a calculated one from the Alexandria database"}, "ground_state": {"method": "r²SCAN", "program": "dft", "energy_above_hull_meV_per_atom": 94, "band_gap_eV": 2.95, "magnetic_order": "none"}, "notes_on_the_results": {"notes": ["The gap with spin–orbit coupling is HSE06's, less the 0.02 eV that the coupling takes from the gap in r²SCAN on this structure."], "on_the_method": {"known_error": "In our tests on 35 oxides of early transition metals to which it gave over 4 eV, HSE06's gap was always wider than the measured one, mostly an edge of absorption, by 1.0 eV on average."}}, "run_times": {"this_property": ["HSE06 single point with band energies (9 atoms, 96 k-points, bands at 2 k-points): 15 s on 16 vCPUs (AMD EPYC).", "r²SCAN+SOC single point with band energies (9 atoms, 96 k-points, with a search for the band edges over many further k-points): 15 s on 16 vCPUs (AMD EPYC).", "Together these used 8.0 vCPU-minutes.", "Of these, the runs added for a study of the band edges with spin–orbit coupling (methods run: r²SCAN+SOC) used 4.0 vCPU-minutes.", "A calculation may also rest on runs that weren't added for it."]}}